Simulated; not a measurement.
{"formula": "NbNi3Zn2", "space_group": "P4/mmm", "property": "plasma frequency and Fermi velocity", "method": {"name": "r²SCAN", "program": "The DFT code and BoltzTraP2 26.3.1", "known_error": "In our tests on 28 metals, its plasma frequencies missed the measured ones by 13% in the median and were mostly too high, most of all in the magnets Fe and FeSn, at 1.7 and 2.6 times the measured."}, "notes": ["BoltzTraP2 interpolated the bands from 1620 irreducible k-points. The sums over the Fermi surface are at 300 K, without spin–orbit coupling. The plasma frequency is Drude's, unscreened. All electrons are taken to have one mean free path λ, which isn't calculated. Correlations that make electrons heavier are left out."], "structure": {"cell": {"a": 2.744, "c": 9.863}, "sites": [["Nb", "1a", 0, 0, 0], ["Ni", "1d", 0.5, 0.5, 0.5], ["Ni", "2h", 0.5, 0.5, 0.1885], ["Zn", "2g", 0, 0, 0.3439]], "relaxed_in": "r²SCAN", "starting_structure": "a calculated one from the Alexandria database"}, "values": {"plasma_frequency_eV": 5.01, "rms_fermi_velocity_1e5_m_per_s": 5.15, "resistivity_times_mean_free_path_1e-16_ohm_m2": 10.8, "lowest_plasma_frequency_eV": 4.7, "highest_plasma_frequency_eV": 5.15, "resistivity_times_mean_free_path_along_best_axis_1e-16_ohm_m2": 10.1, "resistivity_times_mean_free_path_along_worst_axis_1e-16_ohm_m2": 12.6}, "ground_state": {"method": "r²SCAN", "program": "dft", "energy_above_hull_meV_per_atom": 31, "magnetic_order": "none"}, "notes_on_the_results": {"notes": ["The plasma frequency is 5.15 eV in the ab plane and 4.70 along c, with a root mean square of 5.01. On their own k-mesh, these sums have 0.45 states per eV and atom at the Fermi level.", "The resistivity times λ is 10.1 × 10⁻¹⁶ Ω m² in the ab plane and 12.6 along c, with a harmonic mean of 10.8."]}, "run_times": {"this_property": ["r²SCAN single point with band energies, 5 runs (6 atoms, 588 k-points): from 13 s (bands at 110 k-points) to 27 s (bands at 320 k-points) on 4 vCPUs (AMD EPYC), summing to 85 s.", "r²SCAN single point with band energies, 2 runs (6 atoms, 588 k-points): 9 s (bands at 637 k-points) and 18 s (bands at 1,620 k-points) on 16 vCPUs (AMD EPYC).", "BoltzTraP2, band interpolation and Boltzmann transport, 4 runs (6 atoms): from 11 s (8 bands, 637 irreducible k-points) to 28 s (9 bands, 1,620 irreducible k-points) on 4 vCPUs (AMD EPYC), summing to 67 s.", "Together these used 17 vCPU-minutes."]}}